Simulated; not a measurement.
{"material": "amorphous SiO₂/largely crystalline HfO₂ with an oxide layer of 50% Na and 50% Tc, at 10.9×10¹⁴ cations/cm²", "family": "thinner and thicker dipole layers between amorphous silica and largely crystalline hafnia", "design": {"dopant": "Na", "codopant": "Tc", "share": 50, "cations": 12}, "added_cations_1e14_per_cm2": {"Na": 5.44, "Tc": 5.44}, "method": "Learned potentials made this structure. NEP89 quenched the two films, and PET-MAD relaxed them, and then, with every mass set to 25 u, melted the middle of the stack at 5000 K, held it at 3200 K for 4.5 ps, cooled it to 1400 K in 9 ps and then to 100 K, and relaxed it. r²SCAN at 500 eV (PAW, Γ point, dipole correction) then relaxed it for up to 12 steps, towards 0.12 eV/Å. Atoms tagged 0 stayed where the potentials put them, and those tagged 2 moved as one body. The undoped stacks' and crystalline oxides' values were calculated beforehand in the DFT code, with the same PAW files. A threshold shift is the vacuum step of a blank, which is the same stack with a layer of HfO₂, less this stack's. In trials with Tc alone, at eight cations a cell, no chain of bonds joined the silica to the hafnia in 8 of 11 cells. The shift of such a cell is that of two separate faces with the oxide between them, and not of a bonded gate stack. The blank's layer has as many cations as this one. What HSE06 adds to the blank is taken from a blank with eight. No cell was tested for whether bonds still join the silica to the hafnia.", "check_against_measurements": "At this dose the method failed its check. With La, Al and Y, mean shifts from the blank were 0.37 V off, where predicting no shift gives 0.29, though the three came out in the measured order. From the stack with no layer, which wasn't the check's zero, they were 0.20 V off. The measured values were interpolated or scaled from other doses, and the other elements and quantities are unchecked at this one. No measured shift was compared for Na. No measured shift was compared for Tc.", "limits": "There is no silicon channel, gate metal or fixed charge, and the layer was put at the interface by hand. The potentials have no explicit long-range electrostatics. PET-MAD's energies favour large dipoles more than r²SCAN's do, so it probably exaggerates differences between layers. The slab's free faces can set its gap. The melt's height is fixed by an assumed volume for each oxide, which the added thickness mostly repeats.", "note": "This is one small glass. Its step scatters from glass to glass by 0.6 to 1.2 V, depending on the layer, so only the mean of many is a prediction. A state's shares are as the DFT code divides it among the atoms, and another division would give other shares.", "zero_of_the_shifts": "The blank only adds HfO₂ to HfO₂, which should shift nothing, yet its vacuum step lies 0.41 ± 0.05 V from that of the stack with no layer, for an unknown cause. So the zero of these shifts is unsure by about that much, and those from the blank were mostly more negative than the measured ones.", "r2SCAN": {"vacuum_step_hafnia_less_silica_eV": -0.768, "slab_gap_eV": 0.741, "highest_filled_state_shares": {"O": 0.95, "Si": 0.0, "Hf": 0.04, "Tc": 0.0, "Na": 0.01}, "lowest_empty_state_shares": {"O": 0.5, "Si": 0.0, "Hf": 0.01, "Tc": 0.49, "Na": 0.01}, "threshold_shift_V": -1.088, "largest_force_left_eV_per_angstrom": 0.212, "dopants": {"Na": {"effective_coordination_number": 4.53, "oxygen_bond_angstrom": 2.359, "share_of_its_oxygens_on_Si": 0.12, "share_of_its_oxygens_on_Hf": 0.56}, "Tc": {"effective_coordination_number": 3.95, "oxygen_bond_angstrom": 1.719, "share_of_its_oxygens_on_Si": 0.08, "share_of_its_oxygens_on_Hf": 0.32}}, "Si_O_Si_bridges": 46, "oxygens_on_one_Si": 4, "O_O_bonds": 0}, "structure_from_the_learned_potentials": {"cell_angstrom": [10.5, 10.5, 32.0], "elements": "O O Si O O Si O Si Si O O O Si O O O O O O O O O O Si O O O O O Si Si O Si Si O O O O Si O O O O Si Si O Si Si Si O O Si Si O Si O O O Si O O O Si O Si O O Si O O O Si O O Hf O O O Hf O Hf O O O O O O Hf O O Hf O O O O O Hf O Hf O Hf O Hf O Hf Hf O Hf Hf Hf O Hf O O Hf O O Hf O Hf O Hf O O O O O O O O Hf Hf O Hf O O O O Hf O Hf O O O O O Tc Na O O O O O Tc Na O O O Na O Tc O O O O Tc O O Tc O O O O O O O Na Na Tc Na", "tags": "101110010000011110111100011001100101111000100010100000101101001000011010121221211211122112111121122211222212222121212122112212211112111222211212111111111111111111111111111111111111", "positions_angstrom": [[6.376, 7.081, 10.952], [4.267, 9.809, 8.728], [2.399, 2.746, 10.374], [1.123, 2.308, 16.043], [0.967, 2.27, 10.961], [1.011, 0.326, 6.681], [6.202, 9.382, 6.808], [8.024, 0.261, 12.09], [4.406, 6.244, 7.15], [1.91, 1.123, 5.58], [3.037, 5.492, 7.54], [6.726, 3.792, 5.12], [10.164, 8.204, 6.568], [1.144, 6.668, 9.892], [9.565, 0.872, 12.122], [4.445, 8.342, 12.135], [8.921, 3.294, 11.349], [7.624, 4.59, 7.538], [2.491, 9.522, 10.548], [7.515, 0.264, 13.626], [2.921, 10.261, 13.125], [3.064, 1.42, 9.75], [8.337, 10.475, 7.798], [10.288, 6.881, 9.11], [7.386, 8.302, 8.847], [2.007, 3.891, 9.298], [7.912, 9.297, 11.341], [5.408, 3.419, 7.402], [9.9, 5.67, 8.104], [2.939, 9.084, 12.086], [4.865, 6.858, 11.583], [10.489, 1.35, 7.386], [3.357, 1.663, 6.106], [1.953, 6.567, 11.263], [8.288, 2.269, 6.467], [1.188, 5.366, 12.104], [3.476, 3.389, 11.412], [2.76, 4.191, 13.733], [7.678, 7.947, 10.4], [9.252, 4.658, 5.616], [2.946, 2.609, 7.387], [0.332, 9.541, 5.955], [3.502, 6.429, 10.728], [2.288, 4.052, 7.716], [7.985, 3.82, 6.148], [8.599, 2.178, 9.102], [7.756, 2.67, 10.382], [4.647, 9.438, 7.187], [2.853, 10.394, 9.251], [0.233, 6.815, 5.933], [1.908, 10.267, 7.905], [6.268, 4.406, 8.391], [8.918, 1.454, 7.705], [4.84, 5.424, 5.784], [1.212, 4.432, 13.41], [10.433, 8.205, 8.182], [1.892, 7.818, 12.296], [6.615, 3.728, 9.847], [7.622, 9.087, 7.462], [9.081, 7.098, 10.247], [4.16, 0.255, 6.334], [5.475, 5.844, 8.358], [10.165, 2.373, 11.889], [4.175, 7.852, 6.94], [10.364, 5.351, 6.572], [8.543, 8.26, 6.409], [1.026, 4.237, 6.715], [4.095, 4.088, 12.764], [5.098, 3.082, 13.503], [4.233, 2.712, 5.19], [7.152, 1.372, 11.191], [5.255, 3.833, 5.805], [8.254, 6.08, 20.98], [6.687, 0.685, 26.819], [9.505, 4.304, 21.111], [6.69, 4.184, 26.829], [1.436, 0.683, 26.82], [8.044, 0.764, 22.84], [2.731, 9.425, 26.451], [2.681, 4.246, 22.764], [7.47, 0.599, 15.716], [9.457, 2.432, 25.06], [1.234, 9.828, 17.437], [0.3, 5.907, 21.151], [9.172, 7.798, 15.232], [9.128, 7.684, 26.872], [6.735, 5.931, 24.868], [9.511, 7.65, 21.565], [8.083, 4.01, 22.464], [6.732, 9.434, 24.862], [4.425, 7.859, 21.612], [2.751, 7.378, 22.554], [5.23, 3.965, 19.259], [5.574, 7.714, 23.248], [6.736, 2.441, 24.866], [0.156, 4.189, 23.21], [1.524, 5.793, 22.782], [1.484, 5.929, 24.868], [2.734, 2.428, 26.454], [6.688, 7.686, 26.821], [7.157, 9.424, 22.677], [0.302, 2.746, 21.047], [7.983, 9.431, 26.446], [4.204, 9.427, 25.06], [0.07, 0.682, 25.346], [7.984, 2.43, 26.45], [4.391, 0.421, 19.161], [7.984, 5.931, 26.453], [2.732, 5.926, 26.455], [0.069, 7.681, 25.347], [3.877, 7.678, 26.878], [6.92, 2.387, 22.802], [3.882, 4.177, 26.88], [0.487, 9.034, 21.09], [5.318, 7.679, 25.35], [0.75, 0.662, 23.115], [4.206, 5.929, 25.067], [1.51, 2.578, 22.646], [1.435, 7.678, 26.823], [0.072, 4.182, 25.35], [5.702, 9.437, 21.226], [1.534, 9.291, 22.687], [9.128, 0.679, 26.871], [9.455, 9.433, 25.054], [6.189, 2.022, 20.818], [3.876, 0.673, 26.873], [1.486, 2.438, 24.866], [5.507, 6.223, 21.154], [0.264, 7.639, 23.255], [5.403, 0.87, 23.17], [6.877, 2.602, 18.886], [5.323, 4.181, 25.354], [3.646, 8.196, 19.54], [4.543, 0.724, 21.35], [6.779, 7.086, 14.106], [4.208, 2.431, 25.066], [1.482, 9.43, 24.864], [9.131, 4.18, 26.874], [5.317, 0.679, 25.348], [10.076, 0.935, 18.873], [6.87, 5.892, 22.64], [1.439, 4.181, 26.828], [8.091, 7.582, 23.061], [9.456, 5.932, 25.064], [2.844, 3.667, 17.783], [3.025, 1.99, 21.37], [0.021, 3.602, 16.039], [1.693, 2.04, 19.338], [5.709, 4.172, 23.233], [9.269, 8.833, 18.242], [5.882, 1.736, 15.388], [8.992, 2.9, 15.766], [0.019, 4.284, 17.571], [5.913, 3.616, 15.334], [9.687, 0.55, 21.206], [6.489, 3.573, 17.051], [3.93, 9.27, 16.93], [0.275, 3.094, 13.231], [4.385, 4.1, 21.479], [4.255, 6.153, 17.724], [7.518, 7.622, 15.512], [7.171, 4.383, 14.545], [4.861, 5.526, 12.557], [8.407, 3.53, 19.557], [9.507, 0.2, 16.076], [10.098, 10.195, 17.69], [4.62, 4.668, 15.529], [7.256, 6.526, 16.794], [3.801, 4.8, 18.628], [6.823, 9.24, 15.931], [8.362, 9.189, 21.121], [7.372, 1.095, 17.696], [3.284, 9.753, 21.878], [2.906, 5.309, 19.984], [6.113, 8.705, 18.467], [0.529, 4.934, 14.853], [1.648, 0.194, 14.832], [6.931, 6.494, 19.168], [4.527, 9.275, 18.498], [4.953, 0.828, 13.219]]}, "structure_after_r2SCAN": {"cell_angstrom": [10.5, 10.5, 32.0], "elements": "O O Si O O Si O Si Si O O O Si O O O O O O O O O O Si O O O O O Si Si O Si Si O O O O Si O O O O Si Si O Si Si Si O O Si Si O Si O O O Si O O O Si O Si O O Si O O O Si O O Hf O O O Hf O Hf O O O O O O Hf O O Hf O O O O O Hf O Hf O Hf O Hf O Hf Hf O Hf Hf Hf O Hf O O Hf O O Hf O Hf O Hf O O O O O O O O Hf Hf O Hf O O O O Hf O Hf O O O O O Tc Na O O O O O Tc Na O O O Na O Tc O O O O Tc O O Tc O O O O O O O Na Na Tc Na", "tags": "101110010000011110111100011001100101111000100010100000101101001000011010121221211211122112111121122211222212222121212122112212211112111222211212111111111111111111111111111111111111", "positions_angstrom": [[6.402, 7.009, 10.893], [4.267, 9.809, 8.728], [2.395, 2.725, 10.33], [1.198, 1.946, 15.67], [0.951, 2.229, 10.859], [1.011, 0.326, 6.681], [6.202, 9.382, 6.808], [8.045, 0.218, 12.006], [4.406, 6.244, 7.15], [1.91, 1.123, 5.58], [3.037, 5.492, 7.54], [6.726, 3.792, 5.12], [10.164, 8.204, 6.568], [1.144, 6.668, 9.892], [9.587, 0.815, 12.013], [4.493, 8.32, 12.012], [8.928, 3.26, 11.355], [7.624, 4.59, 7.538], [2.468, 9.518, 10.526], [7.549, 0.207, 13.528], [3.05, 10.215, 13.09], [3.092, 1.414, 9.724], [8.337, 10.475, 7.798], [10.288, 6.881, 9.11], [7.386, 8.302, 8.847], [2.003, 3.897, 9.289], [7.919, 9.254, 11.292], [5.408, 3.419, 7.402], [9.9, 5.67, 8.104], [2.997, 9.064, 12.027], [4.89, 6.819, 11.512], [10.489, 1.35, 7.386], [3.357, 1.663, 6.106], [1.984, 6.55, 11.24], [8.288, 2.269, 6.467], [1.221, 5.351, 12.098], [3.44, 3.381, 11.378], [2.822, 4.164, 13.719], [7.685, 7.905, 10.377], [9.252, 4.658, 5.616], [2.946, 2.609, 7.387], [0.332, 9.541, 5.955], [3.514, 6.392, 10.67], [2.288, 4.052, 7.716], [7.985, 3.82, 6.148], [8.599, 2.178, 9.102], [7.752, 2.661, 10.377], [4.647, 9.438, 7.187], [2.854, 10.39, 9.24], [0.233, 6.815, 5.933], [1.908, 10.267, 7.905], [6.268, 4.406, 8.391], [8.918, 1.454, 7.705], [4.84, 5.424, 5.784], [1.281, 4.371, 13.36], [10.433, 8.205, 8.182], [1.963, 7.793, 12.282], [6.617, 3.727, 9.846], [7.622, 9.087, 7.462], [9.086, 7.066, 10.236], [4.16, 0.255, 6.334], [5.475, 5.844, 8.358], [10.18, 2.312, 11.819], [4.175, 7.852, 6.94], [10.364, 5.351, 6.572], [8.543, 8.26, 6.409], [1.026, 4.237, 6.715], [4.122, 4.059, 12.7], [5.182, 3.052, 13.336], [4.233, 2.712, 5.19], [7.154, 1.338, 11.14], [5.255, 3.833, 5.805], [8.122, 6.228, 20.561], [6.517, 0.878, 26.358], [9.393, 4.501, 20.816], [6.52, 4.378, 26.368], [1.266, 0.876, 26.359], [7.869, 0.996, 22.347], [2.562, 9.618, 25.99], [2.531, 4.442, 22.231], [7.683, 0.612, 15.587], [9.287, 2.626, 24.599], [1.386, 9.137, 17.082], [0.187, 6.087, 20.693], [9.2, 7.548, 14.876], [8.959, 7.878, 26.411], [6.565, 6.124, 24.406], [9.36, 7.843, 21.078], [7.932, 4.24, 22.15], [6.562, 9.628, 24.401], [4.293, 8.053, 21.158], [2.613, 7.565, 22.077], [5.086, 4.102, 18.466], [5.41, 7.906, 22.78], [6.566, 2.634, 24.404], [0.008, 4.381, 22.739], [1.398, 5.998, 22.331], [1.314, 6.122, 24.406], [2.564, 2.622, 25.992], [6.518, 7.879, 26.36], [7.019, 9.637, 22.217], [0.151, 2.922, 20.604], [7.814, 9.624, 25.985], [4.034, 9.62, 24.599], [-0.1, 0.876, 24.885], [7.814, 2.624, 25.989], [4.494, 0.641, 18.698], [7.814, 6.125, 25.991], [2.563, 6.12, 25.994], [-0.101, 7.875, 24.885], [3.707, 7.872, 26.416], [6.745, 2.622, 22.366], [3.712, 4.37, 26.418], [0.384, 9.173, 20.603], [5.148, 7.872, 24.888], [0.602, 0.844, 22.638], [4.036, 6.122, 24.606], [1.371, 2.755, 22.181], [1.266, 7.872, 26.361], [-0.097, 4.375, 24.889], [5.565, 9.641, 20.76], [1.385, 9.473, 22.217], [8.959, 0.872, 26.41], [9.286, 9.626, 24.593], [5.931, 2.325, 20.425], [3.707, 0.867, 26.412], [1.316, 2.632, 24.405], [5.375, 6.421, 20.663], [0.101, 7.837, 22.782], [5.227, 1.061, 22.72], [6.797, 2.708, 18.565], [5.153, 4.374, 24.893], [3.621, 8.44, 19.022], [4.383, 0.917, 20.921], [6.676, 7.194, 13.83], [4.039, 2.625, 24.605], [1.312, 9.623, 24.402], [8.962, 4.373, 26.412], [5.148, 0.872, 24.886], [10.527, 0.594, 18.514], [6.709, 6.083, 22.197], [1.27, 4.375, 26.367], [7.934, 7.788, 22.586], [9.287, 6.125, 24.602], [2.541, 3.999, 17.152], [2.856, 2.157, 20.885], [-0.005, 3.123, 15.65], [1.493, 2.431, 18.89], [5.513, 4.384, 22.758], [9.415, 8.48, 18.22], [6.073, 1.766, 15.215], [9.036, 2.331, 15.15], [-0.262, 3.556, 17.242], [6.158, 3.619, 15.077], [9.563, 0.76, 20.722], [6.937, 3.657, 16.685], [4.15, 9.529, 16.475], [0.365, 3.01, 13.151], [4.248, 4.274, 20.915], [4.039, 6.438, 17.128], [7.546, 7.575, 15.212], [7.323, 4.402, 14.153], [4.86, 5.504, 12.498], [8.266, 3.605, 19.321], [9.614, -0.216, 16.029], [10.354, 9.708, 17.528], [4.823, 4.594, 15.42], [7.198, 6.485, 16.476], [3.651, 5.021, 17.956], [7.058, 9.206, 15.761], [8.235, 9.414, 20.675], [7.422, 1.149, 17.505], [3.131, 9.924, 21.382], [2.879, 5.484, 19.396], [6.199, 8.84, 18.165], [0.524, 4.701, 14.834], [2.28, -0.453, 15.085], [6.825, 6.576, 18.766], [4.646, 9.48, 18.094], [5.086, 0.789, 13.139]]}, "run_times": ["melt and quench of 2 cells with the learned potential PET-MAD, 64 runs (180 atoms): 3,535 to 6,091 s each on 4 vCPUs (AMD EPYC).", "r²SCAN relaxation, 128 runs (180 atoms): 208 to 1,401 s each on 16 vCPUs (AMD EPYC, Intel Xeon).", "HSE06 single point (180 atoms): 2,008 s on 16 vCPUs (AMD EPYC)."]}